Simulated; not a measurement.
{"formula": "ZrCu4Si2", "space_group": "P4_2/mnm", "property": "orbital make-up of the electronic states", "method": {"name": "r²SCAN, with Löwdin's projections of the states", "program": "our DFT code", "known_error": "In our tests on 61 crystals, our DFT code and VASP agreed within 0.05 eV on a centre and 1 point on a share nine times in ten, but another choice of orbitals often changes a share by 10 to 60% of itself, and typically moves a centre by 0.1 eV, or by 0.3 for an early metal's d and 0.7 for a metal's p."}, "notes": ["Our DFT code projects the states on free atoms' orbitals, made orthogonal by Löwdin's method, and our own script averages over energy, so counts and shares are approximate.", "A shell's centre is the mean energy of the middle 80% of its filled states, over all its element's atoms, and its marks are the means around their 10% and 90% points. Its count includes its share of the bonds, so a formally empty shell has one too.", "Energies are from the Fermi level, and states are counted down to −12 eV, or −17 for Zr 4d and Si 3p. A shell may have gaps between its marks, so its centre is a mean and needn't be a level. Weight in a distant band can pull a mark far out, and the centre too.", "Densities of states are of both spins, and are converged to about 5%, except beside narrow peaks and in dips. Those at the Fermi level are averaged over about 0.1 eV, so beside a steep edge they take in its tail.", "The rest of the states lies in shells that aren't named, such as most elements' outer s, or in no orbital, as between the atoms. Most metals' empty p shells aren't projected on, so their neighbours' counts and shares take in part of that weight."], "values": {"filled_shells": {"Zr 4d": {"electrons_per_atom": 3.3, "centre_eV": -2.45, "lower_mark_eV": -7.0, "upper_mark_eV": -0.4}, "Cu 3d": {"electrons_per_atom": 9.7, "centre_eV": -3.8, "lower_mark_eV": -5.2, "upper_mark_eV": -2.5}, "Si 3p": {"electrons_per_atom": 3.4, "centre_eV": -3.91, "lower_mark_eV": -6.7, "upper_mark_eV": -0.9}}, "states_at_the_fermi_level_per_eV_per_atom": 0.33, "mean_states_per_eV_per_atom_in_ranges_from_the_fermi_level": {"−1.5 to 0 eV": 0.44, "−0.3 to 0 eV": 0.29, "0 to 0.3 eV": 0.36, "0 to 1.5 eV": 0.24}, "shares_at_the_fermi_level_percent": {"Zr 4d": 38, "Si 3p": 26, "Cu 3d": 19, "the rest": 16}, "states_at_the_fermi_level_per_eV_per_atom_of_its_element": {"Zr 4d": 0.89, "Cu 3d": 0.11, "Si 3p": 0.31}}, "structure": {"cell": {"a": 7.042, "c": 3.788}, "sites": [["Zr", "2a", 0, 0, 0], ["Cu", "8i", 0.1564, 0.5927, 0], ["Si", "4f", 0.2851, 0.2851, 0]], "relaxed_in": "r²SCAN", "starting_structure": "a calculated one from the Alexandria database"}, "ground_state": {"method": "r²SCAN", "program": "our DFT code", "energy_above_hull_meV_per_atom": 0, "magnetic_order": "none"}, "notes_on_the_results": {"notes": ["Within 1.5 eV of the Fermi level the density of states, per eV and atom and averaged over about 0.1 eV, is highest (0.72) at −1.40 eV. Within 1.5 eV of the Fermi level it is lowest (0.11) at +1.15 eV."]}, "run_times": {"this_property": ["Our DFT code, r²SCAN single point with density of states (14 atoms, 225 k-points, 1,700-point k-mesh for the density of states): 25 s on 16 vCPUs (AMD EPYC)."]}}